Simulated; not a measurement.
{"formula": "Cs3Na2NpS6", "space_group": "C2/m", "property": "refractive index and optical absorption", "method": {"name": "r²SCAN with spin–orbit coupling, by independent particles, with the shift that would give HSE06's gap without the coupling, and without excitons, local fields or phonons", "program": "dft", "known_error": "In our tests it missed 15 measured gaps of compounds of Tl, Pb or Bi by 0.4 eV on average, mostly too low, and eight refractive indices were 4% too high."}, "notes": ["Each transition is smeared by 0.1 eV, which limits how well an onset is placed.", "The remaining notes are on the crystal's structure and ground state.", "With spin–orbit coupling a gap in r²SCAN+rVV10 is usually too narrow, so it needn't be nearer the real one than the gap without."], "caution": "Some of these results are doubtful; see the notes after them.", "values": {"refractive_index_at_long_wavelengths": 2.28, "electronic_permittivity": 5.18, "refractive_index_at_589_nm": 2.37, "refractive_index_at_589_nm_by_polarisation": {"at 21° from a": 2.33, "along b": 2.34, "at 37° from c": 2.45}, "birefringence_at_long_wavelengths": 0.031, "birefringence_at_589_nm": 0.124, "abbe_number": null, "onset_of_direct_absorption_at_1_per_μm_eV": 1.6, "onset_above_band_gap_eV": 0.0, "onset_of_direct_absorption_at_10_per_μm_eV": 2.38, "direct_absorption_at_589_nm_per_μm": 1.2, "efficiency_of_an_ideal_solar_cell_0.5_μm_thick_by_direct_absorption_percent": 28.6}, "structure": {"cell": {"a": 7.181, "b": 12.377, "c": 8.102, "beta": 106.22}, "sites": [["Cs", "2a", 0, 0, 0], ["Cs", "4g", 0, 0.3168, 0], ["Na", "4h", 0, 0.1642, 0.5], ["Np", "2d", 0, 0.5, 0.5], ["S", "4i", 0.2792, 0, 0.6931], ["S", "8j", 0.2053, 0.3556, 0.6786]], "relaxed_in": "r²SCAN+rVV10", "starting_structure": "a calculated one from the Alexandria database"}, "ground_state": {"method": "r²SCAN+rVV10", "program": "dft", "energy_above_hull_meV_per_atom": 160, "magnetic_order": "none"}, "notes_on_the_results": {"notes": ["Every transition is moved up by 1.24 eV, which without the coupling would make the least direct gap 1.75 eV, as in HSE06. The coupling narrows r²SCAN's least direct gap by 0.15 eV, to 0.36 eV, which the shift makes 1.60 eV. It narrows r²SCAN's band gap by 0.15 eV, and the same change turns the 1.75 eV in HSE06 into 1.60 eV.", "The absorption at 589 nm is rough: near that height above the edge, a sum on this k-mesh without the coupling can give over three times the converged absorption. The absorption that is given below without the coupling is the converged one.", "The polarisations' onsets lie close together: their spread, from where one reaches 1 per μm to where all do, is 0.02 eV.", "Up to 9 eV, the mean ε₂, smoothed by 0.1 eV, has 5 peaks, of which the lowest in energy and the most prominent are 2.1 at 1.8 eV, 4.6 at 2.6 eV, 4.8 at 4.7 eV and 7.2 at 5.6 eV.", "Light of 589 nm lies above the direct gap, so the index there is the real part of a complex one, which we haven't tested and which can change fast with the wavelength. The mean index rises by 0.3849 from 656 to 486 nm, for an Abbe number of 3.6, which doesn't count, since the crystal absorbs at or near those wavelengths.", "Sunlight (AM1.5G) offers 25.5 mA/cm² above the band gap of 1.60 eV, of which a film 500 nm thick on a mirror, with no reflection at its front, absorbs 23.9. With only the radiative loss of a perfect absorber with that gap, a film's efficiency would be 28.6%. That is as uncertain as the absorption near the edge.", "Without the coupling, by the same functional and shift, absorption would reach 1 per μm at 2.11 eV, which is 0.36 eV above its band gap of 1.75 eV; the spread between polarisations would be 0.30 eV; at 589 nm the absorption would be 0.69 per μm and the index 2.82; a film's efficiency would be 20.8%.", "With an empty 5f shell, the real absorption can begin far under HSE06's gap. UO₃'s begins about 1 eV under it (Wei et al., Chem. Sci. 16, 6744, 2025), and uranyl salts absorb from 2.5 eV (Skrodzki et al., Sci. Rep. 8, 11629, 2018), though our HSE06 gives UO₂F₂ a gap of 5.0 eV. The shift exceeds the unshifted direct gap with the coupling, so the strength of the absorption near the edge is uncertain. r²SCAN misplaces the f levels of Np, so the transitions from or to them are unreliable.", "HSE06's own gap with the coupling is 1.41 eV, where this spectrum takes 1.60.", "The remaining notes are on the crystal's structure and ground state.", "At its size, the gap in r²SCAN+rVV10 is typically 20 to 40% too narrow, by our tests, and can be under half the real one."]}, "run_times": {"this_property": ["r²SCAN single point, 2 runs (12 atoms): 22 s (24 k-points) and 62 s (108 k-points) on 4 vCPUs (Intel Xeon).", "r²SCAN single point with band energies, 2 runs (12 atoms, 81 k-points): 13 s (bands at 59 k-points) and 25 s (bands at 136 k-points) on 16 vCPUs (Intel Xeon).", "HSE06 single point with band energies (12 atoms, 48 k-points, bands at 5 k-points): 1.9 min on 16 vCPUs (AMD EPYC).", "r²SCAN+SOC single point with band energies (12 atoms, 48 k-points, with a search for the band edges over many further k-points): 6.5 min on 16 vCPUs (Intel Xeon).", "r²SCAN+SOC ground state and band symmetries (12 atoms, 4×4×4 k-mesh): 78 s on 16 vCPUs (Intel Xeon).", "r²SCAN+SOC single point with independent-particle optics (12 atoms, 5×5×5 k-mesh, 10×10×10 k-mesh for the optics, 148 empty bands): 34 min on 16 vCPUs (Intel Xeon).", "r²SCAN single point with independent-particle optics (12 atoms, 5×5×5 k-mesh, 10×10×10 k-mesh for the optics, 74 empty bands): 3.6 min on 16 vCPUs (Intel Xeon).", "r²SCAN single point with independent-particle optics (12 atoms, 100 k-points, 74 empty bands, k·p interpolation between the k-points): 19 min on 4 vCPUs (Intel Xeon).", "Together these used 14 vCPU-hours."]}}